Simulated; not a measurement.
{"material": "amorphous SiO₂/largely crystalline HfO₂ with an oxide layer of 75% Ga and 25% Pr", "family": "dipole layers between amorphous silica and largely crystalline hafnia", "design": {"dopant": "Ga", "codopant": "Pr", "share": 25}, "added_cations_1e14_per_cm2": {"Ga": 5.44, "Pr": 1.81}, "method": "Learned potentials made this structure. NEP89 quenched the two films, and PET-MAD relaxed them, and then, with every mass set to 25 u, melted the middle of the stack at 5000 K, held it at 3200 K for 4.5 ps, cooled it to 1400 K in 9 ps and then to 100 K, and relaxed it. r²SCAN in our DFT code at 500 eV (PAW, Γ point, dipole correction) then relaxed it for up to 12 steps, towards 0.12 eV/Å. Atoms tagged 0 stayed where the potentials put them, and those tagged 2 moved as one body. The undoped stacks' and crystalline oxides' values were calculated beforehand in our DFT code, with the same PAW files. A threshold shift is the vacuum step of a blank, which is the same stack with a layer of HfO₂, less this stack's. The learned potential is poor for open 4f shells, so it melted La in place of Pr, and only the DFT relaxation tells the two apart. There Pr is trivalent, with its 4f electrons held in the core, so their levels are left out of the gap.", "check_against_measurements": "This method missed its check: for six elements, differences between mean shifts were 0.32 V off, where 0.25 was allowed and predicting no change gives 0.44. That supports a large change's direction, and not its size. The other quantities are unchecked. No measured shift was compared for Ga. No measured shift was compared for Pr.", "limits": "There is no silicon channel, gate metal or fixed charge, and the layer was put at the interface by hand. The potentials have no explicit long-range electrostatics. PET-MAD's energies favour large dipoles more than r²SCAN's do, so it probably exaggerates differences between layers. The slab's free faces can set its gap. The melt's height is fixed by an assumed volume for each oxide, which the added thickness mostly repeats.", "note": "This is one small glass. Its step scatters from glass to glass by 0.6 to 1.2 V, depending on the layer, so only the mean of many is a prediction. A state's shares are as our DFT code divides it among the atoms, and another division would give other shares.", "caution": "Some of these results are doubtful; see the notes after them.", "zero_of_the_shifts": "The blank only adds HfO₂ to HfO₂, which should shift nothing, yet its vacuum step lies 0.26 ± 0.05 V from that of the stack with no layer, for an unknown cause. So the zero of these shifts is unsure by about that much, and those from the blank were mostly more negative than the measured ones. This layer's mean shift is negative from the blank and positive from the stack with no layer, so the calculation doesn't show which way it moves a threshold.", "threshold_shift_of_all_cells_V": {"mean": -0.034, "standard_error": 0.068, "cells": 127, "mean_from_the_stack_with_no_layer": 0.227}, "r2SCAN": {"vacuum_step_hafnia_less_silica_eV": -2.484, "slab_gap_eV": 3.756, "highest_filled_state_shares": {"Si": 0.01, "O": 0.95, "Hf": 0.0, "Pr": 0.0, "Ga": 0.03}, "lowest_empty_state_shares": {"Si": 0.01, "O": 0.45, "Hf": 0.47, "Pr": 0.0, "Ga": 0.07}, "threshold_shift_V": 0.082, "largest_force_left_eV_per_angstrom": 0.379, "dopants": {"Ga": {"effective_coordination_number": 3.95, "oxygen_bond_angstrom": 1.882, "share_of_its_oxygens_on_Si": 0.53, "share_of_its_oxygens_on_Hf": 0.37}, "Pr": {"effective_coordination_number": 5.26, "oxygen_bond_angstrom": 2.382, "share_of_its_oxygens_on_Si": 0.58, "share_of_its_oxygens_on_Hf": 0.67}}, "Si_O_Si_bridges": 40, "oxygens_on_one_Si": 16, "O_O_bonds": 0}, "structure_from_the_learned_potentials": {"cell_angstrom": [10.5, 10.5, 29.0], "elements": "Si O O O O O Si Si Si O O Si O O O O Si O Si O O Si Si O O O Si O O Si O O Si Si O Si O Si O O Si Si Si O O O O O Si O O O O O O O O O Si O O O Si O Si O Si O O O Si O Hf Hf Hf O O O O O O O O O O O O Hf Hf Hf O O Hf Hf Hf O Hf Hf O Hf Hf O O O O O Hf O O O Hf Hf O Hf O O O Hf O Hf O O O O O O O O Hf O O O O O O Hf Hf Hf O Hf O O O O O O Pr O O O O Ga Ga Ga Pr O Ga O O Ga O O Ga O", "tags": "11100010111010010101100000010100011110001100100101010010101101101001010122221122211221111112112221212121112211112111221221111222221221212221112211111111111111111111", "positions_angstrom": [[9.936, 2.198, 12.408], [10.408, 3.06, 11.092], [2.186, 9.671, 11.311], [1.648, 9.165, 5.717], [3.771, 7.743, 5.34], [7.476, 1.032, 5.98], [0.616, 1.058, 16.807], [8.667, 5.42, 8.394], [6.03, 4.81, 12.31], [0.798, 7.523, 17.955], [5.497, 4.198, 10.914], [5.131, 8.196, 6.126], [4.223, 7.243, 14.721], [7.151, 5.95, 8.274], [3.136, 3.356, 7.283], [5.684, 6.405, 12.526], [9.757, 3.975, 6.371], [7.58, 4.507, 12.331], [4.71, 3.02, 7.255], [3.715, 2.321, 11.037], [1.514, 4.341, 9.475], [0.182, 9.459, 6.333], [2.316, 7.725, 6.036], [6.136, 0.165, 8.003], [9.752, 8.157, 5.996], [8.655, 4.036, 7.56], [6.038, 0.501, 6.443], [3.065, 6.408, 12.519], [9.465, 2.635, 5.566], [0.23, 4.539, 10.502], [4.958, 1.707, 6.317], [1.26, 6.576, 5.617], [10.224, 6.617, 6.181], [3.677, 9.056, 10.936], [9.708, 1.429, 16.06], [5.126, 2.705, 10.386], [6.239, 1.516, 10.517], [5.891, 5.716, 7.285], [1.317, 1.88, 8.584], [0.708, 3.971, 7.088], [6.129, 0.1, 9.682], [1.573, 6.016, 13.014], [0.189, 0.71, 8.743], [9.818, 6.382, 7.753], [5.163, 4.101, 13.529], [0.458, 9.828, 7.909], [9.933, 0.17, 5.618], [7.316, 9.721, 10.367], [9.016, 1.282, 6.334], [9.937, 3.244, 13.637], [6.062, 6.858, 6.111], [10.49, 0.262, 10.254], [9.345, 1.273, 7.954], [4.539, 5.926, 8.176], [3.529, 7.724, 9.995], [2.402, 7.455, 7.646], [9.352, 5.139, 9.858], [9.585, 5.311, 5.443], [0.689, 10.211, 11.606], [7.94, 9.947, 17.63], [4.741, 8.423, 7.697], [4.337, 8.654, 12.375], [4.768, 8.018, 16.093], [5.104, 2.772, 8.799], [4.378, 7.184, 13.054], [5.697, 9.625, 5.62], [1.774, 3.389, 8.153], [0.753, 1.079, 12.566], [5.662, 4.224, 6.685], [4.11, 0.994, 14.008], [3.788, 7.325, 8.453], [4.635, 10.05, 10.124], [4.392, 4.501, 23.221], [7.892, 9.753, 23.239], [6.142, 1.836, 22.124], [7.892, 0.721, 21.846], [2.915, 7.087, 19.986], [5.986, 9.797, 19.297], [6.144, 8.459, 23.608], [4.393, 3.248, 21.636], [7.896, 8.503, 21.654], [2.371, 6.09, 16.45], [6.326, 8.258, 15.853], [6.14, 5.648, 23.653], [6.139, 0.402, 23.66], [4.567, 7.416, 17.682], [6.238, 1.935, 19.952], [9.594, 6.152, 18.069], [4.316, 8.653, 19.567], [6.322, 6.036, 18.28], [7.696, 2.479, 17.763], [4.392, 0.72, 21.839], [7.706, 9.6, 15.594], [1.005, 3.152, 19.471], [4.392, 9.755, 23.236], [0.892, 0.722, 21.84], [0.892, 4.502, 23.226], [7.778, 3.335, 19.593], [4.394, 8.5, 21.652], [6.511, 0.832, 18.018], [7.89, 4.5, 23.224], [9.629, 8.803, 15.39], [2.642, 0.405, 23.657], [0.575, 10.135, 17.617], [6.111, 7.295, 19.954], [0.619, 5.116, 19.087], [2.644, 7.091, 22.133], [9.638, 3.209, 23.599], [9.632, 2.509, 19.934], [3.822, 9.354, 16.192], [4.365, 2.914, 19.438], [2.297, 6.032, 18.457], [9.645, 8.461, 23.609], [7.946, 8.753, 19.442], [8.135, 5.169, 19.051], [1.004, 2.336, 17.705], [7.893, 5.976, 21.841], [9.641, 1.839, 22.128], [7.929, 7.34, 17.881], [9.644, 7.092, 22.134], [2.644, 5.649, 23.654], [2.64, 9.624, 19.437], [9.471, 9.983, 19.835], [9.621, 7.425, 19.918], [2.614, 2.051, 20.067], [2.643, 3.209, 23.592], [0.887, 3.249, 21.642], [9.643, 0.404, 23.661], [2.642, 1.838, 22.122], [7.892, 3.249, 21.639], [5.789, 5.28, 16.538], [9.642, 5.649, 23.654], [0.894, 5.974, 21.84], [8.883, 6.319, 14.102], [0.892, 8.499, 21.652], [0.648, 9.061, 19.456], [0.892, 9.756, 23.235], [6.143, 7.091, 22.132], [6.141, 3.207, 23.593], [3.983, 0.913, 15.886], [1.888, 0.779, 15.777], [6.162, 0.547, 16.022], [4.393, 5.974, 21.835], [2.642, 8.461, 23.606], [5.79, 4.381, 19.304], [9.579, 4.661, 16.788], [2.882, 2.488, 13.007], [3.95, 3.245, 15.661], [3.016, 4.22, 18.72], [7.848, 9.248, 13.549], [1.912, 4.69, 13.971], [5.791, 4.008, 15.26], [9.496, 7.943, 13.683], [2.887, 4.696, 15.504], [1.38, 8.592, 15.845], [0.707, 5.503, 11.738], [8.188, 10.076, 11.928], [8.635, 1.302, 12.252], [0.935, 7.299, 13.784], [8.647, 4.586, 13.773], [4.585, 1.62, 17.867], [7.586, 3.553, 15.057], [8.845, 3.042, 16.332], [10.045, 9.181, 12.181]]}, "structure_after_r2SCAN": {"cell_angstrom": [10.5, 10.5, 29.0], "elements": "Si O O O O O Si Si Si O O Si O O O O Si O Si O O Si Si O O O Si O O Si O O Si Si O Si O Si O O Si Si Si O O O O O Si O O O O O O O O O Si O O O Si O Si O Si O O O Si O Hf Hf Hf O O O O O O O O O O O O Hf Hf Hf O O Hf Hf Hf O Hf Hf O Hf Hf O O O O O Hf O O O Hf Hf O Hf O O O Hf O Hf O O O O O O O O Hf O O O O O O Hf Hf Hf O Hf O O O O O O Pr O O O O Ga Ga Ga Pr O Ga O O Ga O O Ga O", "tags": "11100010111010010101100000010100011110001100100101010010101101101001010122221122211221111112112221212121112211112111221221111222221221212221112211111111111111111111", "positions_angstrom": [[9.958, 2.084, 12.411], [10.34, 2.983, 11.096], [2.277, 9.683, 11.285], [1.648, 9.165, 5.717], [3.771, 7.743, 5.34], [7.476, 1.032, 5.98], [0.551, 0.557, 16.47], [8.667, 5.42, 8.394], [6.289, 4.769, 12.244], [0.699, 7.056, 17.627], [5.924, 4.118, 10.821], [5.131, 8.196, 6.126], [4.375, 6.876, 14.487], [7.151, 5.95, 8.274], [3.136, 3.356, 7.283], [5.888, 6.361, 12.282], [9.757, 3.975, 6.371], [7.836, 4.545, 12.493], [4.71, 3.02, 7.255], [3.86, 2.492, 11.075], [1.496, 4.298, 9.493], [0.182, 9.459, 6.333], [2.316, 7.725, 6.036], [6.136, 0.165, 8.003], [9.752, 8.157, 5.996], [8.655, 4.036, 7.56], [6.038, 0.501, 6.443], [3.235, 6.239, 12.219], [9.465, 2.635, 5.566], [0.206, 4.457, 10.505], [4.958, 1.707, 6.317], [1.26, 6.576, 5.617], [10.224, 6.617, 6.181], [3.742, 9.043, 10.922], [9.593, 0.819, 15.696], [5.274, 2.707, 10.372], [6.328, 1.468, 10.481], [5.891, 5.716, 7.285], [1.317, 1.88, 8.584], [0.708, 3.971, 7.088], [6.179, 0.066, 9.649], [1.808, 5.863, 12.889], [0.189, 0.71, 8.743], [9.818, 6.382, 7.753], [5.282, 4.109, 13.391], [0.458, 9.828, 7.909], [9.933, 0.17, 5.618], [7.387, 9.653, 10.246], [9.016, 1.282, 6.334], [10.057, 3.051, 13.705], [6.062, 6.858, 6.111], [10.509, 0.237, 10.248], [9.345, 1.273, 7.954], [4.539, 5.926, 8.176], [3.541, 7.728, 9.984], [2.402, 7.455, 7.646], [9.359, 5.116, 9.862], [9.585, 5.311, 5.443], [0.768, 10.152, 11.553], [7.912, 9.556, 17.385], [4.741, 8.423, 7.697], [4.405, 8.543, 12.329], [4.99, 7.812, 15.755], [5.104, 2.772, 8.799], [4.524, 7.012, 12.803], [5.697, 9.625, 5.62], [1.774, 3.389, 8.153], [0.8, 1.01, 12.524], [5.662, 4.224, 6.685], [4.074, 0.733, 13.655], [3.788, 7.325, 8.453], [4.696, 10.04, 10.127], [4.343, 4.024, 22.867], [7.843, 9.277, 22.885], [6.093, 1.36, 21.77], [7.843, 0.245, 21.492], [2.901, 6.589, 19.609], [5.969, 9.37, 19.056], [6.095, 7.982, 23.254], [4.344, 2.771, 21.282], [7.847, 8.026, 21.3], [2.651, 5.895, 16.306], [6.501, 8.11, 15.414], [6.091, 5.172, 23.299], [6.09, -0.074, 23.306], [4.85, 7.207, 17.315], [6.197, 1.521, 19.619], [9.507, 5.735, 17.596], [4.312, 8.199, 19.209], [6.253, 5.633, 17.924], [7.749, 2.004, 17.48], [4.343, 0.244, 21.485], [7.929, 9.488, 15.289], [0.925, 2.674, 19.115], [4.343, 9.278, 22.882], [0.843, 0.245, 21.486], [0.843, 4.026, 22.872], [7.732, 2.916, 19.252], [4.345, 8.024, 21.298], [6.47, 0.418, 17.741], [7.842, 4.024, 22.87], [9.842, 8.713, 15.152], [2.593, -0.072, 23.303], [0.568, 9.708, 17.378], [6.066, 6.786, 19.615], [0.416, 4.601, 18.684], [2.595, 6.614, 21.779], [9.59, 2.732, 23.245], [9.559, 2.044, 19.635], [3.945, 9.06, 15.831], [4.278, 2.474, 19.101], [2.13, 5.539, 18.16], [9.596, 7.984, 23.255], [7.908, 8.312, 19.107], [8.059, 4.705, 18.556], [0.705, 1.918, 17.331], [7.844, 5.5, 21.487], [9.592, 1.363, 21.774], [7.842, 6.92, 17.511], [9.595, 6.615, 21.78], [2.595, 5.173, 23.3], [2.62, 9.11, 19.067], [9.445, 9.505, 19.564], [9.544, 6.944, 19.557], [2.539, 1.553, 19.71], [2.594, 2.733, 23.238], [0.838, 2.772, 21.288], [9.594, -0.072, 23.307], [2.593, 1.361, 21.768], [7.843, 2.772, 21.285], [5.458, 4.911, 16.122], [9.593, 5.173, 23.3], [0.845, 5.497, 21.486], [9.22, 6.207, 14.322], [0.844, 8.023, 21.298], [0.597, 8.578, 19.138], [0.843, 9.279, 22.881], [6.094, 6.615, 21.778], [6.092, 2.73, 23.239], [4.035, 0.628, 15.52], [1.897, 0.359, 15.54], [6.231, 0.33, 15.715], [4.344, 5.497, 21.481], [2.593, 7.985, 23.252], [5.71, 3.937, 18.878], [9.559, 4.253, 16.285], [2.831, 2.435, 12.965], [4.036, 2.866, 15.307], [2.854, 3.728, 18.447], [7.977, 8.981, 13.304], [2.29, 4.658, 13.908], [5.874, 3.436, 15.0], [9.694, 7.779, 13.532], [3.651, 4.821, 15.23], [1.592, 8.201, 15.695], [0.764, 5.329, 11.772], [8.3, 9.94, 11.777], [8.678, 1.146, 12.302], [1.174, 7.183, 13.597], [8.862, 4.485, 13.984], [4.543, 1.202, 17.574], [7.633, 3.156, 14.897], [8.941, 2.524, 16.052], [10.184, 9.044, 12.057]]}, "notes_on_the_results": {"known_limit": "Where our DFT code holds a lanthanide's 4f shell in the core, it uses pslibrary's PAW files with an added f projector. That projector was set by agreement with VASP, so a repeat in VASP isn't wholly independent. "}, "run_times": ["melt and quench of 2 cells with the learned potential PET-MAD, 64 runs (164 atoms): 2,189 to 5,315 s each on 4 vCPUs (AMD EPYC, Intel Xeon).", "r²SCAN relaxation in our DFT code, 127 runs (164 atoms): 112 to 1,288 s each on 16 vCPUs (AMD EPYC, Intel Xeon).", "HSE06 single point in our DFT code, 4 runs (164 atoms): 423 to 804 s each on 16 vCPUs (AMD EPYC, Intel Xeon).", "r²SCAN relaxation in our DFT code (164 atoms): 599 s on 16 vCPUs (AMD EPYC)."]}